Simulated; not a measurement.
{"series": "Ions by the loss of NH3 from HfFₙ(NH3), in the gas", "what_changes": "the number of F ligands, n", "about": "These values are gathered from the members' own records, and the series may have further members that aren't given here. A pair of members is compared in the methods that have both. The methods disagree on it if two put it in opposite orders, each by more than any stated margin, and it's otherwise too close to tell if one is within that margin. Signs are counted likewise. A percentage is null where the mean size is within the margin. Agreement between methods doesn't show that they're right.", "quantities": [{"quantity": "the threshold at 0 K of dissociative ionisation, in eV", "methods_and_checks": ["A threshold is the least energy that an electron has to bring for the parts at rest, with no barrier or resonance calculated, and a negative one means that the step gives out energy. Single points in PySCF, in a triple-zeta basis with diffuse functions (quadruple zeta for CCSD(T)), on ωB97X-D3(BJ) structures, with a shared spin–orbit shift and, unless the value is vertical, zero-point energy. A member may never have been made. Each ion has the lowest form that any start reached. Other isomers weren't searched for, and may lie lower. The check that follows covers only the members that are marked as within it. On 16 measured thresholds of dissociative ionisation (of halomethanes, three hydrides and three carbonyls), ωB97M-V is off by a mean of 0.25 eV (2.1%), which passes the limit of 3% that was set beforehand, as do its trends."], "members": [{"member": "e⁻ + Hf(NH3) → Hf⁺ + NH3 + 2 e⁻", "note": "In ωB97M-V, Hf⁺ is a mixture of spins (⟨S²⟩ is 0.91, against 0.75 for a pure doublet), and no energy is corrected for that. One determinant may give only part of the spin–orbit lowering of the free Hf⁺, so thresholds that produce it may be too high.", "ωB97M-V": 6.97, "PBE0-D3(BJ)": 7.24, "r²SCAN-D4": 7.26, "B2GP-PLYP-D3(BJ)": 7.1, "CCSD(T)": 7.0}, {"member": "e⁻ + HfF(NH3) → HfF⁺ + NH3 + 2 e⁻", "note": "In ωB97M-V, HfF⁺ is a mixture of spins (⟨S²⟩ is 0.38, against 0.00 for a pure singlet), and no energy is corrected for that.", "ωB97M-V": 8.0, "PBE0-D3(BJ)": 8.07, "r²SCAN-D4": 8.01, "B2GP-PLYP-D3(BJ)": 8.11, "CCSD(T)": 8.07}, {"member": "e⁻ + HfF2(NH3) → HfF2⁺ + NH3 + 2 e⁻", "ωB97M-V": 8.63, "PBE0-D3(BJ)": 8.46, "r²SCAN-D4": 8.46, "B2GP-PLYP-D3(BJ)": 8.6, "CCSD(T)": 8.71}, {"member": "e⁻ + HfF3(NH3) → HfF3⁺ + NH3 + 2 e⁻", "ωB97M-V": 8.89, "PBE0-D3(BJ)": 8.94, "r²SCAN-D4": 8.96, "B2GP-PLYP-D3(BJ)": 8.97, "CCSD(T)": 8.92}, {"member": "e⁻ + HfF4(NH3) → HfF4⁺ + NH3 + 2 e⁻", "ωB97M-V": 15.06, "PBE0-D3(BJ)": 14.85, "r²SCAN-D4": 14.73, "B2GP-PLYP-D3(BJ)": 15.31, "CCSD(T)": 15.36}], "agreement": {"margin": 0.05, "all methods": {"on_each_member's_sign": {"agree": 5, "disagree": 0}, "on_each_pair's_order": {"agree": 10, "disagree": 0}}, "PBE0-D3(BJ) against ωB97M-V": {"on_each_member's_sign": {"agree": 5, "disagree": 0}, "on_each_pair's_order": {"agree": 10, "disagree": 0}, "mean_difference": 0.002, "mean_absolute_difference_as_percent_of_the_mean_size": 1.6, "mean_absolute_difference_in_changes_between_members_as_percent_of_their_mean_size": 7.0}, "r²SCAN-D4 against ωB97M-V": {"on_each_member's_sign": {"agree": 5, "disagree": 0}, "on_each_pair's_order": {"agree": 10, "disagree": 0}, "mean_difference": -0.026, "mean_absolute_difference_as_percent_of_the_mean_size": 1.8, "mean_absolute_difference_in_changes_between_members_as_percent_of_their_mean_size": 8.7}, "B2GP-PLYP-D3(BJ) against ωB97M-V": {"on_each_member's_sign": {"agree": 5, "disagree": 0}, "on_each_pair's_order": {"agree": 10, "disagree": 0}, "mean_difference": 0.108, "mean_absolute_difference_as_percent_of_the_mean_size": 1.3, "mean_absolute_difference_in_changes_between_members_as_percent_of_their_mean_size": 3.6}, "CCSD(T) against ωB97M-V": {"on_each_member's_sign": {"agree": 5, "disagree": 0}, "on_each_pair's_order": {"agree": 10, "disagree": 0}, "mean_difference": 0.102, "mean_absolute_difference_as_percent_of_the_mean_size": 1.1, "mean_absolute_difference_in_changes_between_members_as_percent_of_their_mean_size": 3.5}}}, {"quantity": "the threshold at 0 K of dissociative attachment, with the electron on what remains, in eV", "methods_and_checks": ["A threshold is the least energy that an electron has to bring for the parts at rest, with no barrier or resonance calculated, and a negative one means that the step gives out energy. Single points in PySCF, in a triple-zeta basis with diffuse functions (quadruple zeta for CCSD(T)), on ωB97X-D3(BJ) structures, with a shared spin–orbit shift and, unless the value is vertical, zero-point energy. A member may never have been made. Each ion has the lowest form that any start reached. Other isomers weren't searched for, and may lie lower. Thresholds of attachment aren't checked against measurements."], "members": [{"member": "e⁻ + HfF(NH3) → HfF⁻ + NH3", "ωB97M-V": 0.86, "PBE0-D3(BJ)": 0.73, "r²SCAN-D4": 0.7, "B2GP-PLYP-D3(BJ)": 0.92, "CCSD(T)": 0.74}, {"member": "e⁻ + HfF2(NH3) → HfF2⁻ + NH3", "ωB97M-V": 0.06, "PBE0-D3(BJ)": 0.02, "r²SCAN-D4": 0.13, "B2GP-PLYP-D3(BJ)": 0.09, "CCSD(T)": 0.08}, {"member": "e⁻ + HfF3(NH3) → HfF3⁻ + NH3", "ωB97M-V": -0.34, "PBE0-D3(BJ)": -0.24, "r²SCAN-D4": -0.11, "B2GP-PLYP-D3(BJ)": -0.31, "CCSD(T)": -0.44}, {"member": "e⁻ + HfF4(NH3) → HfF4⁻ + NH3", "ωB97M-V": 0.65, "PBE0-D3(BJ)": 0.57, "r²SCAN-D4": 0.57, "B2GP-PLYP-D3(BJ)": 0.65, "CCSD(T)": 0.62}], "agreement": {"margin": 0.05, "all methods": {"on_each_member's_sign": {"agree": 3, "disagree": 0, "too_close_to_tell": 1}, "on_each_pair's_order": {"agree": 6, "disagree": 0}}, "PBE0-D3(BJ) against ωB97M-V": {"on_each_member's_sign": {"agree": 3, "disagree": 0, "too_close_to_tell": 1}, "on_each_pair's_order": {"agree": 6, "disagree": 0}, "mean_difference": -0.0375, "mean_absolute_difference_as_percent_of_the_mean_size": 18.3, "mean_absolute_difference_in_changes_between_members_as_percent_of_their_mean_size": 17.4}, "r²SCAN-D4 against ωB97M-V": {"on_each_member's_sign": {"agree": 4, "disagree": 0}, "on_each_pair's_order": {"agree": 6, "disagree": 0}, "mean_difference": 0.015, "mean_absolute_difference_as_percent_of_the_mean_size": 28.3, "mean_absolute_difference_in_changes_between_members_as_percent_of_their_mean_size": 31.5}, "B2GP-PLYP-D3(BJ) against ωB97M-V": {"on_each_member's_sign": {"agree": 4, "disagree": 0}, "on_each_pair's_order": {"agree": 6, "disagree": 0}, "mean_difference": 0.03, "mean_absolute_difference_as_percent_of_the_mean_size": 6.3, "mean_absolute_difference_in_changes_between_members_as_percent_of_their_mean_size": 4.3}, "CCSD(T) against ωB97M-V": {"on_each_member's_sign": {"agree": 4, "disagree": 0}, "on_each_pair's_order": {"agree": 6, "disagree": 0}, "mean_difference": -0.0575, "mean_absolute_difference_as_percent_of_the_mean_size": 14.1, "mean_absolute_difference_in_changes_between_members_as_percent_of_their_mean_size": 11.7}}}]}